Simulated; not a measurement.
{"formula": "AgTa2O6", "space_group": "P4/mmm", "property": "Bader charges", "method": {"name": "r²SCAN, with Bader's analysis of the density", "program": "our DFT code", "known_error": "In our tests on over 100 crystals, our DFT code's and VASP's mean charges of an element differed by 0.01 e in the median, and by about 0.3 e at most, in perchlorates, where our DFT code's match a calculation with all the electrons."}, "notes": ["Sites are numbered by element in the order of the structure's list, and are given only where an element's atoms differ by 0.05 e or more.", "A Bader charge is not an oxidation state: in a salt it's usually smaller, and in an alloy it also counts how the atoms share the space.", "Our own script averages the atoms' charges, and gives any maximum of the density on a bond between two like atoms of a non-metal or metalloid to those atoms.", "Electrons between the atoms, as in an electride, count as an atom's unless the density has a maximum there.", "The values leave out spin–orbit coupling.", "The remaining notes are on the crystal's structure and ground state.", "Without a U, r²SCAN can turn an insulating oxide or halide with moments into a metal.", "r²SCAN can give a metal moments that are too large, or that the real one lacks, and can choose the wrong order."], "values": {"mean_charges_e": {"Ag": 0.87, "Ta": 3.09, "O": -1.17}, "charges_of_unlike_sites_e": {"O1": -1.08, "O2": -1.19, "O3": -1.19}, "mean_basin_volumes_Å3": {"Ag": 16.2, "Ta": 9.0, "O": 14.1}}, "structure": {"cell": {"a": 3.906, "c": 7.978}, "sites": [["Ag", "1a", 0, 0, 0], ["Ta", "2h", 0.5, 0.5, 0.2605], ["O", "1c", 0.5, 0.5, 0], ["O", "1d", 0.5, 0.5, 0.5], ["O", "4i", 0, 0.5, 0.2366]], "relaxed_in": "r²SCAN", "starting_structure": "a calculated one from the Open Quantum Materials Database"}, "ground_state": {"method": "r²SCAN", "program": "our DFT code", "energy_above_hull_meV_per_atom": 124, "magnetic_order": "ferromagnetic"}, "notes_on_the_results": {"notes": ["The basins leave out 2% of the cell, where the density is under 0.001 electrons per bohr³."]}, "run_times": {"this_property": ["Our DFT code, r²SCAN single point with Bader charges (9 atoms, 784 k-points, spin-polarised): 62 s on 4 vCPUs (Intel Xeon)."]}}